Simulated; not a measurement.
{"formula": "Cr3FeNi12", "space_group": "P4/mmm", "property": "electric field gradients and quadrupole couplings", "method": {"name": "r²SCAN", "program": "our DFT code", "known_error": "In our tests on 74 crystals, none a known magnet or with a U, 83 quadrupole couplings lay typically 10% from the measured ones, but small ones can be far off, and in four salts with nearly degenerate d orbitals Fe's Mössbauer splittings were mostly 1.6 to 3 times too large."}, "notes": ["The gradients are for atoms at rest. Vzz is the tensor's principal value of largest size. A coupling is the size of eQVzz/h, for the isotope's tabulated quadrupole moment Q (Stone, IAEA, INDC(NDS)-0833, 2021). A site's number counts its element's sites in the structure's order.", "The gradients are those of the magnetic state, whose order, uneven filling of the orbitals or slight distortion can give a site a gradient or an asymmetry that the structure's symmetry forbids. Where it makes a site's atoms differ, the largest is given. An NQR line leaves out the hyperfine field of that order, which would split it.", "The remaining notes are on the crystal's structure and ground state.", "r²SCAN puts the magnetic metals Cr, Fe and Co too low in energy beside many of their compounds, so one that has been made can seem unstable, most of all where that element is among its competing phases.", "r²SCAN can give a metal moments that are too large, or that the real one lacks, and can choose the wrong order."], "caution": "Some of these results are doubtful; see the notes after them.", "structure": {"cell": {"a": 3.525, "c": 14.114}, "sites": [["Cr", "1a", 0, 0, 0], ["Cr", "2g", 0, 0, 0.2491], ["Fe", "1b", 0, 0, 0.5], ["Ni", "1c", 0.5, 0.5, 0], ["Ni", "1d", 0.5, 0.5, 0.5], ["Ni", "2h", 0.5, 0.5, 0.251], ["Ni", "4i", 0, 0.5, 0.1255], ["Ni", "4i", 0, 0.5, 0.3771]], "relaxed_in": "r²SCAN", "starting_structure": "a calculated one from the Alexandria database"}, "values": {"sites": {"Cr1": {"Vzz_1e21_V_per_m2": -0.17, "asymmetry": 0.0, "Vzz_axis": "along c", "isotope": "53Cr", "quadrupole_coupling_size_MHz": 0.631, "highest_NQR_line_MHz": 0.315}, "Cr2": {"Vzz_1e21_V_per_m2": 0.39, "asymmetry": 0.0, "Vzz_axis": "along c", "isotope": "53Cr", "quadrupole_coupling_size_MHz": 1.41, "highest_NQR_line_MHz": 0.703}, "Fe": {"Vzz_1e21_V_per_m2": -0.07, "asymmetry": 0.0}, "Ni1": {"Vzz_1e21_V_per_m2": -2.23, "asymmetry": 0.0, "isotope": "61Ni", "quadrupole_coupling_size_MHz": 8.73, "highest_NQR_line_MHz": 4.37}, "Ni2": {"Vzz_1e21_V_per_m2": 1.16, "asymmetry": 0.0, "isotope": "61Ni", "quadrupole_coupling_size_MHz": 4.54, "highest_NQR_line_MHz": 2.27}, "Ni3": {"Vzz_1e21_V_per_m2": -1.23, "asymmetry": 0.0, "isotope": "61Ni", "quadrupole_coupling_size_MHz": 4.81, "highest_NQR_line_MHz": 2.4}, "Ni4": {"Vzz_1e21_V_per_m2": -2.08, "asymmetry": 0.2, "isotope": "61Ni", "quadrupole_coupling_size_MHz": 8.13, "highest_NQR_line_MHz": 4.09}, "Ni5": {"Vzz_1e21_V_per_m2": 0.56, "asymmetry": 0.31, "isotope": "61Ni", "quadrupole_coupling_size_MHz": 2.21, "highest_NQR_line_MHz": 1.12}}}, "ground_state": {"method": "r²SCAN", "program": "our DFT code", "energy_above_hull_meV_per_atom": 23, "magnetic_order": "ferromagnetic"}, "notes_on_the_results": {"notes": ["At Cr1, a coarser mesh of k-points changes the gradient by 7%.", "At Cr2, a coarser mesh of k-points changes the gradient by 10%.", "By Löwdin's projections, Cr1's d orbitals hold 5.13 electrons, and dxy + dx²−y² − (dxz + dyz)/2 − dz² is −0.01, with z along the axis of Vzz; Cr2's d orbitals hold 5.16 electrons, and dxy + dx²−y² − (dxz + dyz)/2 − dz² is +0.02, with z along the axis of Vzz. These counts move charge from anions to cations, so they compare only between sites with like neighbours, and to about 0.03 electron. A positive imbalance makes Vzz more positive, but uneven p orbitals, which aren't counted, often outweigh it.", "The gradient at Ni1, Ni2, Ni3, Ni4 and Ni5 is less sure than the known error says. In our repeats of gradients over 0.3 × 10²¹ V/m² that passed our other checks, our DFT code's and VASP's sizes differed by over a quarter at 17 of 48 sites of Ni and 12 of 44 of Ir, against 4% of all others.", "At Fe, Ni1, Ni2, Ni3, Ni4 and Ni5, a coarser mesh of k-points may change the gradient by up to a quarter, or by 0.04 × 10²¹ V/m² where it is small."]}, "run_times": {"this_property": ["Our DFT code, r²SCAN single point with electric field gradients, 2 runs (16 atoms, spin-polarised): 71 s (512 k-points) and 2.1 min (1,014 k-points) on 16 vCPUs (AMD EPYC).", "Our DFT code, r²SCAN single point (16 atoms, 1,176 k-points, spin-polarised): 2.8 min on 16 vCPUs (Intel Xeon).", "Together these used 97 vCPU-minutes."]}}